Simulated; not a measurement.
{"formula": "TaW3", "space_group": "Fm-3m", "property": "dilute substitutional solute", "of": {"solute": "Fe"}, "method": {"name": "r²SCAN supercell, relaxed in a fixed cell and corrected for its strain", "program": "dft", "known_error": "In pure non-magnetic metals, plain r²SCAN missed 22 measured heats of solution by 0.13 eV on average and up to 0.5, 32 changes of volume by 0.6 Å³ and up to 3.8, with transition metals' the worst, and 18 bindings with a vacancy by 0.07 eV and up to 0.2, and all three heats at saturation were 0.3 to 0.7 eV too high; no compound was checked."}, "notes": ["One atom of Fe took the place of one of W or Ta in a supercell of 64 atoms that repeats every 11.1 Å, and the atoms were relaxed in the fixed cell. Each of three unlike sites was calculated.", "No site between the atoms was calculated. Each relaxation kept its starting symmetry, so a lower form with less would have been missed. Zero-point motion and the entropy of vibrations are left out.", "An element's sites are numbered in the order in which the structure lists them.", "The values leave out spin–orbit coupling."], "values": {"replaces": "W", "site": ["W", "8c", 0.25, 0.25, 0.25], "heat_of_solution_from_its_element_eV": 0.97, "chemical_potential_of_the_replaced_atom_for_that_heat_from_its_element_eV": -0.03, "heat_of_solution_at_saturation_eV": 0.97, "change_of_volume_Å3_per_solute_atom": -3.1, "solute_moment_μB": 2.5}, "structure": {"cell": {"a": 6.39}, "sites": [["Ta", "4a", 0, 0, 0], ["W", "4b", 0.5, 0.5, 0.5], ["W", "8c", 0.25, 0.25, 0.25]], "relaxed_in": "r²SCAN", "starting_structure": "an ordered model of a disordered alloy, made by putting other elements into a structure from the Materials Project or the Crystallography Open Database and relaxing it with the learned potential PET-OMat"}, "ground_state": {"method": "r²SCAN", "program": "dft", "energy_above_hull_meV_per_atom": 6, "magnetic_order": "none"}, "notes_on_the_results": {"notes": ["Its heat of solution on W2 is 0.97 eV, counted from ferromagnetic bcc Fe (space group Im-3m). That is for the growth of the host that favours the solute most, with a chemical potential, counted from the element at 0 K, of −0.03 eV for W, in equilibrium with solid TaW₂ from OQMD. It would be 1.06 eV on Ta and 1.49 eV on W1, in the growth that favours each. None of the compounds of Fe that were calculated would form first in that growth, so the heat at saturation is the same. The higher that is, the less dissolves. r²SCAN puts the magnetic metal Fe too low in energy beside many of its compounds, so a heat that is counted from it may be some tenths of an eV too high, above all where the solute loses its moment.", "Relaxing moves the nearest atoms: 4 Ta by 0.03 Å inwards on average; 10 W by 0.01 Å inwards on average. By the cell's stress and the host's bulk modulus, each atom of Fe would shrink the crystal by 3.1 Å³, or 19% of a mean atom's volume. The Fe has a moment of 2.45 μB. A real solute's may fluctuate or be screened, which this calculation can't show, and its size and heat depend on it. The cell has a net moment of 1.65 μB, along the solute's."]}, "run_times": {"this_property": ["Choice of a supercell: 3 s on 16 vCPUs (AMD EPYC).", "r²SCAN single point, 3 runs (4 atoms, 3,456 k-points): 6 to 10 s each on 4 vCPUs (AMD EPYC), summing to 26 s.", "r²SCAN single point, 6 runs (64 atoms, spin-polarised): from 31 s (3×3×3 k-mesh) to 4.3 min (6×6×6 k-mesh) on 16 vCPUs (AMD EPYC), summing to 10 min.", "r²SCAN relaxation in a fixed cell, 9 runs (64 atoms, 3×3×3 k-mesh): from 21 s (3 steps) to 83 s (spin-polarised, 4 steps) on 16 vCPUs (AMD EPYC), summing to 6.5 min.", "Together these used 4.5 vCPU-hours.", "Its runs, timed or not, include those on the perfect crystal, but not any shared ones behind its elements' energies and its competing phases."]}}